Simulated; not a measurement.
{"formula": "Cs2OsO5", "space_group": "Fmm2", "property": "electric field gradients and quadrupole couplings", "method": {"name": "r²SCAN+rVV10", "program": "dft", "known_error": "These runs use's own PAW data, which differ from the ground state's."}, "notes": ["The gradients are for atoms at rest. Vzz is the tensor's principal value of largest size. A coupling is the size of eQVzz/h, for the isotope's tabulated quadrupole moment Q (Stone, IAEA, INDC(NDS)-0833, 2021). A site's number counts its element's sites in the structure's order.", "Spin–orbit coupling is left out, which can move the gradients at and beside Os. In our tests it moved some heavy elements' by next to nothing, and Bi's in Bi₂Se₃ by over half.", "We haven't compared a gradient at Os with measurement, so the known error doesn't cover it.", "The remaining notes are on the crystal's structure and ground state.", "The gap in r²SCAN+rVV10 is typically 20 to 30% too narrow, by our tests."], "values": {"sites": {"Cs": {"Vzz_1e21_V_per_m2": -3.95, "asymmetry": 0.01, "isotope": "133Cs", "quadrupole_coupling_size_MHz": 0.327, "highest_NQR_line_MHz": 0.07}, "Os": {"Vzz_1e21_V_per_m2": -41.9, "asymmetry": 0.6, "Vzz_axis": "along b (towards a neighbouring O)", "isotope": "189Os", "quadrupole_coupling_size_MHz": 871, "highest_NQR_line_MHz": 461}, "O1": {"Vzz_1e21_V_per_m2": 7.26, "asymmetry": 0.34, "isotope": "17O", "quadrupole_coupling_size_MHz": 4.49, "highest_NQR_line_MHz": 1.32}, "O2": {"Vzz_1e21_V_per_m2": 3.64, "asymmetry": 0.14, "isotope": "17O", "quadrupole_coupling_size_MHz": 2.25, "highest_NQR_line_MHz": 0.672}, "O3": {"Vzz_1e21_V_per_m2": 8.24, "asymmetry": 0.79, "isotope": "17O", "quadrupole_coupling_size_MHz": 5.1, "highest_NQR_line_MHz": 1.4}}}, "structure": {"cell": {"a": 8.793, "b": 10.019, "c": 8.343}, "sites": [["Cs", "8b", 0.25, 0.25, 0], ["Os", "4a", 0, 0, 0.2613], ["O", "4a", 0, 0, 0.4701], ["O", "8c", 0, 0.1806, 0.245], ["O", "8d", 0.1815, 0, 0.1692]], "relaxed_in": "r²SCAN+rVV10", "starting_structure": "a calculated one from the Alexandria database"}, "ground_state": {"method": "r²SCAN+rVV10", "program": "dft", "energy_above_hull_meV_per_atom": 32, "magnetic_order": "none"}, "notes_on_the_results": {"notes": ["By Löwdin's projections in the DFT code, Os's d orbitals hold 5.41 electrons, and dxy + dx²−y² − (dxz + dyz)/2 − dz² is +0.04, with z along the axis of Vzz. These counts move charge from anions to cations, so they compare only between sites with like neighbours, and to about 0.03 electron. A positive imbalance makes Vzz more positive, but uneven p orbitals, which aren't counted, often outweigh it.", "The remaining notes are on the crystal's structure and ground state.", "The crystal lies 32 meV per atom above another structure of this formula, one built by analogy with a form of K₂OsO₅, in space group P6_3/m."]}, "run_times": {"this_property": ["r²SCAN+rVV10 single point with electric field gradients (8 atoms, 6×6×6 k-mesh): 21 s on 4 vCPUs (Intel Xeon).", "r²SCAN+rVV10 single point (8 atoms, 6×6×6 k-mesh): 39 s on 4 vCPUs (Intel Xeon).", "Together these used 4.0 vCPU-minutes."]}}